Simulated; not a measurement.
{"formula": "C18H10S2", "space_group": "P2_1/c", "property": "relaxed structure and formation energy", "method": {"name": "r²SCAN+rVV10", "program": "dft", "known_error": "On molecular and organic crystals with hydrogen in our tests, none with a Hubbard U, it put 14 formation energies 0.1 eV per atom below their measured enthalpies, and made volumes 5% too small, on average. Its competing phases and elements may have used any of our builds. Put on one zero, their energies agreed within 0.13 meV per atom in nine of ten, but about one magnetic run in fifty ended in another state."}, "notes": ["The hull is built from a list of measured and predicted phases of these elements, in the same method. Most of those were relaxed by a learned potential and then loosely by DFT, which in a few left the potential's cell as it was.", "The formation energy leaves out zero-point energy, which matters with so much hydrogen.", "The cohesive energy is relative to free atoms, and not to free molecules.", "An organic compound can lie far above the hull and still keep, since its bonds change only over high barriers.", "The groups are judged by their atoms' distances, and leave out bonds to metals.", "A label such as C1 counts that element's sites, in the structure's order.", "The formation energy is relative to graphite, H₂ molecules and orthorhombic S₈.", "Our list of phases has no other structure of this formula, so none was compared.", "In a crystal of molecules, the gap in r²SCAN+rVV10 was typically 35 to 45% narrower than by G₀W₀ in our tests."], "structure": {"cell": {"a": 12.434, "b": 3.916, "c": 14.842, "beta": 121.82}, "sites": [["C", "4e", 0.0326, 0.1768, 0.4359], ["C", "4e", 0.0924, 0.5757, 0.1064], ["C", "4e", 0.1265, 0.1043, 0.5406], ["C", "4e", 0.1911, 0.6391, 0.2129], ["C", "4e", 0.2547, 0.2075, 0.5833], ["C", "4e", 0.3161, 0.5364, 0.2532], ["C", "4e", 0.3341, 0.7127, 0.9022], ["C", "4e", 0.3467, 0.1394, 0.6857], ["C", "4e", 0.3969, 0.6253, 0.362], ["H", "4e", 0.0582, 0.1805, 0.8872], ["H", "4e", 0.2763, 0.1505, 0.0318], ["H", "4e", 0.3718, 0.6143, 0.9813], ["H", "4e", 0.4434, 0.2226, 0.7175], ["H", "4e", 0.4972, 0.5687, 0.4086], ["S", "4e", 0.1754, 0.6632, 0.8091]], "relaxed_in": "r²SCAN+rVV10", "before_relaxation": {"source": "a measured one from the Crystallography Open Database", "space_group": "P2_1/c", "cell": {"a": 12.335, "b": 4.012, "c": 15.049, "beta": 121.25}, "sites": [["C", "4e", 0.0358, 0.1753, 0.4392], ["C", "4e", 0.0892, 0.5708, 0.105], ["C", "4e", 0.1266, 0.1088, 0.5427], ["C", "4e", 0.1855, 0.6302, 0.2111], ["C", "4e", 0.256, 0.215, 0.5884], ["C", "4e", 0.31, 0.5263, 0.2528], ["C", "4e", 0.3215, 0.7241, 0.896], ["C", "4e", 0.3443, 0.1509, 0.6886], ["C", "4e", 0.389, 0.6159, 0.3618], ["H", "4e", 0.06, 0.2048, 0.8977], ["H", "4e", 0.2802, 0.166, 0.0468], ["H", "4e", 0.3577, 0.6468, 0.9654], ["H", "4e", 0.4292, 0.2237, 0.7165], ["H", "4e", 0.477, 0.5677, 0.4036], ["S", "4e", 0.1645, 0.6724, 0.803]]}}, "values": {"formation_energy_eV_per_atom": 0.051, "energy_above_hull_meV_per_atom": 159, "cohesive_energy_eV_per_atom": 5.56, "band_gap_eV": 2.09, "gap_is_direct": true, "least_direct_gap_eV": 2.09, "density_g_per_cm3": 1.57, "volume_Å3_per_atom": 10.23, "magnetic_order": "none", "covalent_groups_of_non_metals_per_formula_unit": {"C18H10S2": 1}, "dimensions_of_bonding": 0, "is_polar": false, "nearest_neighbours_Å": {"C–H": 1.08, "C–C": 1.36, "C–S": 1.72}, "neighbours": {"C1, C5, C8 and C9": "1 H at 1.08 to 1.09 Å and 2 C at 1.36 to 1.43 Å (C–C–C 113 to 122°)", "C2, C3 and C6": "3 C at 1.39 to 1.44 Å", "C4": "2 C at 1.40 and 1.42 Å (123° apart) and 1 S at 1.72 Å", "C7": "1 H at 1.08 Å, 1 C at 1.36 Å and 1 S at 1.72 Å (C–C–S 112°)", "H1, H2, H3, H4 and H5": "1 C at 1.08 to 1.09 Å", "S": "2 C at 1.72 Å (92° apart)"}, "lowest_mixture_of_other_formulas": [{"formula": "C", "share_of_atoms": 0.517}, {"formula": "CH4", "space_group": "I-43m", "share_of_atoms": 0.417, "formation_energy_eV_per_atom": -0.258, "structure_is_from": "the Materials Project"}, {"formula": "S", "share_of_atoms": 0.067}], "energy_above_that_mixture_meV_per_atom": 159}, "measured": ["Measured at 173 K: a = 12.335 Å, b = 4.012 Å, c = 15.049 Å and β = 121.25° (Pietrangelo et al., Organic letters, 2007; COD 1505499). The relaxed volume is 3.5% smaller. In the measured cell, the relaxed fractional coordinates put every atom but H within 0.15 Å of its measured place, and every H within 0.25 Å. A measured place of H is often rough, above all where it was found with X-rays, which hardly see H and put it too near the atom that it is bonded to.", "Measured: volume 10.55 Å³/atom (120 K, diffraction)."], "notes_on_the_results": {"notes": ["DFT reaches this structure both by itself and after a learned potential has taken the relaxation's first steps. No distortion of lower symmetry was looked for, except any that an order of spins or orbitals brings, so the crystal may be unstable against one.", "The strongest bonds, judged by their lengths, form separate C₁₈H₁₀S₂ groups, and the shortest contact between those is H–H at 2.31 Å. Between atoms other than H it is C–C at 3.45 Å.", "No moments survive from a start with parallel spins.", "The band gap is direct, at the zone-boundary point k = (0.5, 0.5, −0.5). Here k is in the reciprocal axes of the conventional cell."]}, "run_times": {"relaxation_and_ground_state": ["The learned potential PET-MAD, first guess at the structure, which DFT may not use (60 atoms): 34 s on 4 vCPUs (AMD EPYC).", "r²SCAN+rVV10 single point, 2 runs (60 atoms, 18 k-points, spin-polarised): 14 to 15 s each on 16 vCPUs (AMD EPYC).", "r²SCAN+rVV10 relaxation, 4 runs (60 atoms): from 9 s (18 k-points, 2 steps) to 37 s (18 k-points, 16 steps) on 16 vCPUs (AMD EPYC), summing to 80 s.", "r²SCAN+rVV10 single point with band energies, 3 runs (60 atoms, 18 k-points): from 10 s (bands at 10 k-points) to 24 s (bands at 56 k-points) on 16 vCPUs (AMD EPYC), summing to 46 s.", "Together these used 44 vCPU-minutes."]}}